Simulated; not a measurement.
{"material": "amorphous Al₄₆La₃₈Hf₁₆ oxide", "nominal_atomic_percent": {"Al": 17.83, "Hf": 6.2, "La": 14.73, "O": 61.24}, "how_its_cells_were_made": "The learned potential PET-MAD-S 1.6 cooled 6 melts of about 98 atoms (starting temperature 3500 to 4300 K) at 78 to 95 K/ps, with its pressure corrected to DFT's, to 45% of their starting temperature, and then to 300 K in a few ps. VASP, in r²SCAN+rVV10 without spin, then relaxed each glass's atoms and volume at 0 K. Springs kept the hot anions from pairing. So fast a quench leaves more disorder than a real glass has, and the composition may really crystallise or unmix.", "cell": "Number 2 of 6. One cell's values scatter about the glass's.", "atoms_in_the_cell": {"Al": 17, "Hf": 6, "La": 15, "O": 60}, "structure": {"method": "A learned potential's quench, last relaxed in r²SCAN+rVV10 by our DFT code.", "cubic_cell_side_angstrom": 11.074, "positions_angstrom": {"Al": [[9.42, 4.92, 9.17], [5.53, 4.01, 2.78], [0.9, 8.8, 4.1], [4.76, 10.39, 2.65], [1.28, 8.1, 1.23], [9.81, 6.03, 0.69], [6.17, 8.1, 4.83], [7.0, 6.55, 1.83], [3.14, 4.67, 1.25], [7.97, 0.78, 10.94], [7.23, 4.02, 0.26], [3.05, 9.13, 9.31], [9.42, 8.15, 9.12], [2.91, 4.38, 4.36], [0.59, 2.34, 5.41], [2.31, 1.01, 9.53], [10.55, 0.73, 3.12]], "Hf": [[3.88, 7.13, 3.28], [4.59, 7.94, 0.16], [0.05, 10.82, 10.82], [6.96, 1.14, 2.49], [8.58, 3.93, 6.5], [7.73, 11.07, 5.37]], "La": [[9.36, 1.29, 8.19], [3.47, 10.9, 5.73], [1.46, 6.31, 9.72], [5.54, 2.59, 5.99], [8.91, 7.32, 6.03], [3.36, 7.32, 6.72], [0.51, 9.83, 7.37], [1.7, 3.43, 7.78], [4.96, 2.01, 10.53], [9.08, 9.11, 2.59], [6.39, 6.01, 8.64], [6.09, 9.73, 8.42], [0.04, 5.37, 3.58], [2.64, 1.72, 2.46], [0.21, 3.09, 0.24]], "O": [[6.36, 7.1, 0.3], [4.45, 8.5, 4.72], [5.15, 0.7, 1.58], [0.45, 6.58, 1.12], [1.44, 3.93, 5.38], [7.87, 1.99, 6.03], [4.52, 9.77, 10.26], [2.57, 6.21, 4.62], [3.77, 6.32, 1.36], [8.76, 0.64, 3.56], [0.3, 2.09, 3.75], [2.13, 4.22, 2.67], [10.01, 9.81, 9.5], [0.65, 1.54, 9.26], [9.61, 1.17, 10.59], [1.87, 8.13, 8.35], [4.59, 8.81, 1.99], [4.55, 5.08, 3.77], [10.59, 7.67, 4.19], [4.4, 3.42, 1.52], [7.9, 10.75, 1.21], [2.63, 1.47, 0.11], [11.0, 10.22, 3.67], [8.66, 3.37, 8.54], [1.78, 9.08, 5.59], [3.76, 9.69, 7.68], [8.62, 4.89, 10.76], [8.72, 6.95, 1.78], [10.42, 2.81, 6.58], [6.78, 4.8, 1.8], [3.64, 2.7, 4.65], [3.28, 10.89, 3.44], [1.77, 10.41, 9.61], [6.22, 7.44, 6.47], [3.51, 1.8, 8.53], [10.32, 7.97, 7.6], [5.98, 0.07, 6.41], [4.48, 7.41, 9.19], [9.28, 5.14, 5.08], [6.22, 7.14, 3.31], [6.57, 4.37, 6.7], [0.03, 4.41, 9.26], [10.0, 6.76, 10.05], [0.18, 0.9, 1.49], [2.0, 8.17, 2.84], [2.24, 4.34, 10.89], [7.32, 2.27, 0.71], [7.02, 0.62, 9.5], [6.15, 10.83, 3.72], [11.06, 9.28, 1.0], [8.73, 5.68, 7.74], [7.71, 8.1, 8.81], [2.46, 8.21, 10.97], [1.44, 1.04, 6.27], [6.37, 2.71, 3.6], [10.21, 4.5, 1.64], [9.09, 10.53, 6.65], [5.98, 4.07, 10.11], [2.7, 5.38, 7.85], [7.71, 9.02, 4.7]]}}, "density": {"method": "The volume that VASP's r²SCAN+rVV10 gave after the learned potential's quench.", "known_error": "It was 4% from the measured density (root mean square) in 45 oxide glasses and dense films.", "g_per_cm3": 5.59}, "thermal_conductivity": {"method": "Calculated by the harmonic theory of Allen and Feldman, in r²SCAN+rVV10 without spin, by our plane-wave PAW DFT code. That relaxed the cell's atoms again at its volume, to 0.003 eV/Å, and found its force constants by perturbation theory, at 500 eV and Γ. They were interpolated to 4×4×4 wavevectors, with the long-ranged forces of the Born charges. A mode's diffusivity sums its couplings to the others by the heat flux, and we gave that sum's delta function a Gaussian's standard deviation of 1.2 meV, which is four spacings of the lower half of the modes. The modes have Bose–Einstein statistics, and the structure is frozen at every temperature. Anharmonicity, the long free paths of sound waves, any electrons' heat and a film's interfaces are left out.", "known_error": "It usually reads low, and it failed its check on films. For about 55 bulk oxide glasses at room temperature, it gave a median 0.8 of the measured value, and 0.65 to 1.1 for eight in ten. About a quarter of those were measured as diffusivities, which we multiplied by our own heat capacities. For 19 oxide and nitride films the median was 0.8 too, but that range was 0.5 to 1.6, and it predicted the changes between one laboratory's films no better than assuming none. In–Zn and In–Ga–Zn oxides read 0.45 to 0.75, and no oxide of Hf or Zr could be checked. Other temperatures are nearly unchecked, and the cold values can be much lower still, as Si₃N₄'s was at 100 K.", "at_300_k_w_per_m_k": 0.75, "along_x_y_and_z_at_300_k_w_per_m_k": [0.705, 0.813, 0.73], "by_temperature_w_per_m_k": {"100 K": 0.367, "150 K": 0.511, "200 K": 0.618, "250 K": 0.695, "300 K": 0.75, "400 K": 0.819, "500 K": 0.858, "600 K": 0.882}}, "dielectric_response": {"method": "Perturbation theory in r²SCAN+rVV10 by our DFT code, on a shifted 2×2×2 mesh, with the ions' part from the harmonic modes at Γ. One soft mode can dominate that part in a cell.", "known_error": "These weren't themselves checked against measurements. In 356 oxide cells both constants were a median 2% above those of a method in VASP, whose static constant erred by about 25% against measured oxides. That one was 1.6 to 1.8 times too high for five of nine films with much La or Zr, and only 0.4 to 0.6 of the four highest measured constants, those of Nb₂O₅, SrTa₂O₆, LaLuO₃ and a bismuth borate.", "electronic_dielectric_constant": 3.63, "static_dielectric_constant": 15.3, "mean_born_charges_e": {"Al": 2.75, "Hf": 4.59, "La": 4.04, "O": -2.25}}, "run_times": ["r²SCAN+rVV10 relaxation, perturbation theory with a field and Allen–Feldman sums in our DFT code (98 atoms): 534 s on 16 vCPUs (AMD EPYC)."]}